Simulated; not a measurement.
{"formula": "C6H8N6O4", "space_group": "P-1", "property": "band gap", "method": {"name": "HSE06, without phonons or spin–orbit coupling, but for the values that name the coupling", "program": "dft", "known_error": "In our tests on crystals of molecules or rare-gas atoms, HSE06's gap was 2 to 4.6 eV narrower than our G₀W₀'s and 3.8 narrower than one measured band gap, though 0.3 above one edge of absorption."}, "notes": ["HSE06's band edges were sought on its k-mesh, at points where the ground state's bands lie at or near their edges, and where its own levels pointed to a narrower gap. So a place that symmetry doesn't fix is usually taken from those bands, and is only rough.", "Coordinates of k are in the reciprocal axes of the conventional cell."], "structure": {"cell": {"a": 6.297, "b": 6.579, "c": 10.758, "alpha": 87.3, "beta": 91.26, "gamma": 71.95}, "sites": [["C", "2i", 0.0045, 0.1585, 0.309], ["C", "2i", 0.0712, 0.281, 0.8611], ["C", "2i", 0.1028, 0.993, 0.7097], ["C", "2i", 0.155, 0.9688, 0.1518], ["C", "2i", 0.1959, 0.7107, 0.5282], ["C", "2i", 0.2742, 0.0076, 0.6302], ["H", "2i", 0.0491, 0.6465, 0.0701], ["H", "2i", 0.0733, 0.3973, 0.7863], ["H", "2i", 0.1579, 0.4773, 0.422], ["H", "2i", 0.2391, 0.2161, 0.903], ["H", "2i", 0.2642, 0.9093, 0.0758], ["H", "2i", 0.2722, 0.2211, 0.2104], ["H", "2i", 0.3639, 0.5877, 0.3728], ["H", "2i", 0.4305, 0.8583, 0.4766], ["O", "2i", 0.3003, 0.5965, 0.9089], ["O", "2i", 0.384, 0.1344, 0.633], ["O", "2i", 0.4261, 0.398, 0.21], ["O", "2i", 0.4717, 0.8332, 0.9312], ["N", "2i", 0.0049, 0.1082, 0.8089], ["N", "2i", 0.0345, 0.6982, 0.6035], ["N", "2i", 0.1637, 0.1304, 0.2216], ["N", "2i", 0.2503, 0.5784, 0.4359], ["N", "2i", 0.3087, 0.8565, 0.5403], ["N", "2i", 0.4465, 0.6761, 0.8784]], "relaxed_in": "r²SCAN+rVV10", "starting_structure": "a measured one from the Crystallography Open Database"}, "values": {"band_gap_eV": 4.24, "gap_type": "indirect", "valence_top_at": "near k = (0.17, 0.37, −0.31)", "conduction_bottom_at": "zone-boundary point k = (0.5, 0.5, 0)", "least_direct_gap_eV": 4.28, "least_direct_gap_at": "near k = (0.43, 0.39, −0.11)", "band_gap_with_spin_orbit_eV": 4.24}, "ground_state": {"method": "r²SCAN+rVV10", "program": "dft", "energy_above_hull_meV_per_atom": 275, "band_gap_eV": 3.42, "magnetic_order": "none"}, "notes_on_the_results": {"notes": ["Spin–orbit coupling doesn't change the gap in r²SCAN on this structure, and so is taken not to change HSE06's."]}, "run_times": {"this_property": ["HSE06 single point with band energies (48 atoms, 12 k-points, bands at 9 k-points): 24 s on 16 vCPUs (Intel Xeon).", "r²SCAN single point (48 atoms, 24 k-points): 17 s on 4 vCPUs (Intel Xeon 6975P-C).", "r²SCAN single point (48 atoms, 100 k-points): 24 s on 16 vCPUs (Intel Xeon).", "r²SCAN single point with band energies, 2 runs (48 atoms, 24 k-points): 19 s (bands at 45 k-points) and 20 s (bands at 109 k-points) on 16 vCPUs.", "r²SCAN single point with band energies (48 atoms, 24 k-points, bands at 77 k-points): 61 s on 4 vCPUs (Intel Xeon 6975P-C).", "r²SCAN+SOC single point with band energies (48 atoms, 24 k-points, with a search for the band edges over many further k-points): 39 s on 16 vCPUs (Intel Xeon).", "Together these used 39 vCPU-minutes.", "Of these, the runs added for a study of the band edges with spin–orbit coupling (methods run: r²SCAN, r²SCAN+SOC) used 32 vCPU-minutes.", "A calculation may also rest on runs that weren't added for it."]}}